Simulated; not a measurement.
{"formula": "MgMn2V4O12", "space_group": "C2", "property": "refractive index and optical absorption", "method": {"name": "r²SCAN+U by independent particles, moved to HSE06's gap, without excitons, local fields, phonons or spin–orbit coupling", "program": "dft", "known_error": "We have no test on magnets, and in our tests on 54 other crystals with direct gaps over 1.2 eV, it missed the refractive index measured below the gap by 3% on average."}, "notes": ["HSE06 can hold up moments and open a false gap in a compound that is really a metal, as many with one d electron or a mixed valence are.", "The onsets share the error of HSE06's gap. In our tests on 44 magnetic insulators of 3d metals, HSE06 missed the measured gap, mostly an edge of absorption, by 0.7 eV on average, and was usually too wide.", "The remaining notes are on the crystal's structure and ground state.", "In our tests on oxides, the gap in r²SCAN with a U missed measured ones by 0.5 eV on average, and was about as often too wide as too narrow.", "r²SCAN+U can choose the wrong magnetic order, or give one to a crystal that really has none."], "caution": "Some of these results are doubtful; see the notes after them.", "structure": {"cell": {"a": 10.759, "b": 8.959, "c": 5.654, "beta": 113.76}, "sites": [["Mg", "2a", 0, -0.0051, 0], ["Mn", "2a", 0, 0.3547, 0], ["Mn", "2b", 0, 0.179, 0.5], ["V", "4c", 0.2055, 0.8512, 0.4476], ["V", "4c", 0.21, 0.6588, 0.9543], ["O", "4c", 0.1079, 0.1617, 0.9134], ["O", "4c", 0.1224, 0.3488, 0.4191], ["O", "4c", 0.126, 0.0193, 0.4134], ["O", "4c", 0.1419, 0.4978, 0.9803], ["O", "4c", 0.1425, 0.8057, 0.1144], ["O", "4c", 0.1491, 0.7348, 0.6238]], "relaxed_in": "r²SCAN+U (U = 1.7 eV on Mn and 1 eV on V)", "starting_structure": "a calculated one from the Materials Project"}, "values": {"refractive_index_at_long_wavelengths": 2.14, "electronic_permittivity": 4.58, "refractive_index_at_589_nm": 2.34, "refractive_index_at_589_nm_by_polarisation": {"along b": 2.26, "at 23° from a": 2.31, "at 47° from c": 2.44}, "birefringence_at_long_wavelengths": 0.062, "birefringence_at_589_nm": 0.184, "abbe_number": null, "onset_of_direct_absorption_at_1_per_μm_eV": 2.29, "onset_above_band_gap_eV": 0.0, "onset_of_direct_absorption_at_10_per_μm_eV": 2.71, "direct_absorption_at_589_nm_per_μm": 0, "efficiency_of_an_ideal_solar_cell_0.5_μm_thick_by_direct_absorption_percent": 16.4}, "ground_state": {"method": "r²SCAN+U", "program": "dft", "energy_above_hull_meV_per_atom": 87, "magnetic_order": "antiferromagnetic"}, "notes_on_the_results": {"notes": ["Every transition is moved up by 1.20 eV, which makes the least direct gap 2.29 eV, as in HSE06. That is also its band gap, to within 0.02 eV.", "The transition across r²SCAN+U's least direct gap is weak: its Kane energy 2|p|²/m is 0.09 eV, as a mean over polarisations. No transition at that point up to 3.0 eV higher has a mean Kane energy of 1 eV.", "Some polarisation reaches 1 per μm at 2.29 eV, and at 2.48 eV all of them do, a spread of 0.20 eV. The first polarisation lies at 46° from c and the last along b, 90° apart.", "Up to 9 eV, the mean ε₂, smoothed by 0.1 eV, has peaks of 2.0 at 2.9 eV, 3.3 at 4.0 eV and 4.7 at 5.7 eV.", "The mean index rises by 0.1879 from 656 to 486 nm, for an Abbe number of 7.1, which doesn't count, since the crystal absorbs at or near those wavelengths.", "Sunlight (AM1.5G) offers 9.2 mA/cm² above the band gap of 2.28 eV, of which a film 500 nm thick on a mirror, with no reflection at its front, absorbs 9.0. With only the radiative loss of a perfect absorber with that gap, a film's efficiency would be 16.4%. That is as uncertain as the absorption near the edge.", "The shift exceeds the gap that it corrects, so the strength of the absorption near the edge is uncertain. Where that absorption is strong, the index is uncertain too, even at long wavelengths. In a magnet one shift for all transitions is crude, and those within an ion's own shell, which colour many such crystals, are missing."]}, "run_times": {"this_property": ["HSE06 single point with band energies (38 atoms, 16 k-points, bands at 4 k-points, spin-polarised): 75 s on 32 vCPUs (AMD EPYC).", "r²SCAN+U single point with independent-particle optics (38 atoms, 84 k-points, 333 bands, k·p interpolation between the k-points, spin-polarised): 4.3 min on 16 vCPUs (AMD EPYC).", "r²SCAN+U single point with independent-particle optics (38 atoms, 84 k-points, 1 k-point for the optics, 108 empty bands, spin-polarised): 3.5 min on 16 vCPUs (AMD EPYC).", "Together these used 2.7 vCPU-hours."]}}